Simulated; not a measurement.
{"formula": "CuWO3F2", "space_group": "P2_1/m", "property": "vacancy", "of": {"defect": "F vacancy", "charge": 0}, "method": {"name": "r²SCAN supercell, relaxed in a fixed cell", "program": "dft", "known_error": "In 25 pure metals the vacancy's energy was 0.3 eV from the measured one on average and up to 1.1 eV off, and five vacancies other than O's in compounds with a gap were 0.2 to 1.1 eV too low; no alloy or metallic compound was checked, and of magnetic compounds only two oxides, whose O vacancies were 0.3 and 0.9 eV too high."}, "notes": ["It is in an antiferromagnetic supercell of 84 atoms that repeats every 10.3 Å.", "In the compound the chemical potential of F is at most its element's, and wherever it is lower, the vacancy costs less by as much.", "Only the neutral defect was calculated, though in a crystal with a gap a charged one may cost less.", "The values leave out spin–orbit coupling.", "The remaining notes are on the crystal's structure and ground state.", "r²SCAN can choose the wrong magnetic order, or give one to a crystal that really has none."], "caution": "The crystal's structure or ground state is in some doubt; see the notes after the results.", "structure": {"cell": {"a": 3.689, "b": 9.606, "c": 5.218, "beta": 106.07}, "sites": [["Cu", "2a", 0, 0, 0], ["W", "2e", 0.2139, 0.25, 0.5307], ["O", "2e", 0.7445, 0.25, 0.6149], ["O", "4f", 0.1244, 0.1094, 0.3082], ["F", "4f", 0.3418, 0.1104, 0.8561]], "relaxed_in": "r²SCAN", "starting_structure": "a calculated one from the Materials Project"}, "values": {"formation_energy_with_its_atom_put_in_its_element_eV": 3.61, "the_same_with_no_atom_moved_eV": 4.26, "element_as": "F₂ molecules", "change_of_net_moment_muB": 0.9}, "ground_state": {"method": "r²SCAN", "program": "dft", "energy_above_hull_meV_per_atom": 0, "magnetic_order": "antiferromagnetic"}, "notes_on_the_results": {"notes": ["Relaxing moves the nearest atoms: 1 Cu by 0.11 Å outwards; 1 W by 0.17 Å outwards.", "The crystal's gap in r²SCAN is 1.91 eV, and the vacancy leaves 9.0 electrons in it, about 0.7 eV above the valence band (from 0.4 to 0.9 eV in this cell), and 1.0 electrons in levels about 0.1 eV under the conduction band. In so small a cell, the vacancy's energy can lie 0.5 eV from a lone one's.", "A learned potential (PET-OMat) gave DFT its first guess, and found no other low minimum by pushing the atoms around this vacancy.", "The remaining notes are on the crystal's structure and ground state.", "Without a U, the gap in r²SCAN of a compound with moments on an open d shell can be several times too narrow."]}, "run_times": {"this_property": ["The learned potential PET-OMat, relaxations of a supercell with a vacancy (83 atoms, 1 defect position): 3.0 min on 16 vCPUs (Intel Xeon).", "r²SCAN relaxation in a fixed cell, 2 runs (8 k-points, spin-polarised, 6 steps): 86 s (84 atoms) and 91 s (83 atoms) on 16 vCPUs (AMD EPYC).", "r²SCAN single point, 4 runs (spin-polarised): from 15 s (28 atoms, 54 k-points) to 2.0 min (83 atoms, 18 k-points) on 16 vCPUs (AMD EPYC), summing to 4.2 min.", "r²SCAN single point (28 atoms, 24 k-points, spin-polarised): 25 s on 4 vCPUs (AMD EPYC).", "Together these used 2.7 vCPU-hours.", "Its runs, timed or not, include those on the perfect crystal, but not any shared ones behind its element's energy."]}}